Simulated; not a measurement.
{"formula": "CaZnSi", "space_group": "Pnma", "property": "Bader charges", "method": {"name": "r²SCAN, with Bader's analysis of the density", "program": "our DFT code", "known_error": "In our tests on over 100 crystals, our DFT code's and VASP's mean charges of an element differed by 0.01 e in the median, and by about 0.3 e at most, in perchlorates, where our DFT code's match a calculation with all the electrons."}, "notes": ["A Bader charge is not an oxidation state: in a salt it's usually smaller, and in an alloy it also counts how the atoms share the space.", "Our own script averages the atoms' charges, and gives any maximum of the density on a bond between two like atoms of a non-metal or metalloid to those atoms.", "Electrons between the atoms, as in an electride, count as an atom's unless the density has a maximum there."], "caution": "The crystal's structure or ground state is in some doubt; see the notes after the results.", "values": {"mean_charges_e": {"Ca": 1.35, "Zn": -0.11, "Si": -1.24}, "mean_basin_volumes_Å3": {"Ca": 13.7, "Zn": 17.9, "Si": 27.5}}, "structure": {"cell": {"a": 7.348, "b": 4.316, "c": 7.451}, "sites": [["Ca", "4c", 0.0021, 0.25, 0.2059], ["Zn", "4c", 0.1795, 0.25, 0.5803], ["Si", "4c", 0.2885, 0.25, 0.9068]], "relaxed_in": "r²SCAN", "starting_structure": "a calculated one from the Open Quantum Materials Database"}, "ground_state": {"method": "r²SCAN", "program": "our DFT code", "energy_above_hull_meV_per_atom": 42, "magnetic_order": "none"}, "notes_on_the_results": {"notes": ["The remaining notes are on the crystal's structure and ground state.", "The crystal lies 42 meV per atom above another structure of this formula, one from the Materials Project in space group P6_3/mmc."]}, "run_times": {"this_property": ["Our DFT code, r²SCAN single point with Bader charges (12 atoms, 400 k-points): 13 s on 16 vCPUs (Intel Xeon)."]}}